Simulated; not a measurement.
{"material": "amorphous La₆₉Hf₁₈Si₁₃ oxide", "nominal_atomic_percent": {"Hf": 6.78, "La": 25.99, "O": 62.34, "Si": 4.9}, "how_its_cells_were_made": "The learned potential PET-MAD-S 1.6 cooled 6 melts of about 100 atoms (starting temperature 3500 to 4000 K) at 79 to 230 K/ps, with its pressure corrected to DFT's, to 45% of their starting temperature, and then to 300 K in a few ps. VASP, in r²SCAN+rVV10 without spin, then relaxed each glass's atoms and volume at 0 K. Springs kept the hot anions from pairing. So fast a quench leaves more disorder than a real glass has, and the composition may really crystallise or unmix.", "cell": "Number 4 of 6. One cell's values scatter about the glass's.", "atoms_in_the_cell": {"Hf": 7, "La": 26, "O": 63, "Si": 5}, "structure": {"method": "A learned potential's quench, last relaxed in r²SCAN+rVV10 by our DFT code.", "cubic_cell_side_angstrom": 11.675, "positions_angstrom": {"Hf": [[4.19, 2.74, 6.49], [6.84, 2.37, 10.72], [6.64, 10.02, 10.49], [10.67, 6.63, 2.11], [5.28, 6.23, 7.53], [0.97, 9.71, 7.68], [2.11, 0.06, 4.41]], "La": [[10.55, 10.34, 10.94], [4.22, 0.45, 9.58], [8.27, 0.64, 1.74], [1.89, 6.46, 5.41], [10.19, 2.77, 4.48], [8.53, 8.02, 8.02], [10.33, 2.41, 10.15], [0.71, 1.32, 7.31], [6.1, 0.79, 4.65], [1.25, 9.17, 2.28], [4.82, 2.51, 1.66], [2.5, 3.4, 10.11], [4.38, 9.54, 7.0], [2.63, 9.09, 10.67], [3.09, 5.91, 1.18], [11.29, 6.65, 10.28], [1.92, 3.44, 3.73], [7.12, 8.61, 4.88], [4.77, 9.98, 1.96], [7.02, 6.39, 0.65], [1.07, 1.1, 0.96], [8.93, 11.67, 7.77], [10.61, 9.44, 5.0], [11.11, 4.84, 7.28], [7.68, 3.4, 7.26], [5.11, 5.22, 4.2]], "O": [[9.43, 4.44, 9.07], [9.63, 5.42, 3.42], [4.91, 2.56, 10.61], [5.54, 10.21, 5.11], [3.1, 4.14, 5.6], [0.7, 5.32, 1.86], [8.74, 6.7, 10.35], [2.19, 6.42, 10.46], [5.89, 0.34, 2.36], [11.59, 7.69, 3.52], [5.61, 4.48, 6.6], [2.94, 5.84, 3.44], [8.38, 1.42, 3.96], [6.65, 8.55, 2.38], [3.67, 1.22, 5.34], [8.91, 7.61, 1.68], [11.42, 7.85, 0.6], [2.88, 3.58, 1.01], [0.9, 8.4, 6.27], [0.41, 3.17, 8.73], [10.21, 5.02, 0.68], [1.06, 10.48, 0.34], [10.29, 0.73, 0.36], [10.47, 6.89, 8.18], [9.01, 4.65, 5.77], [8.16, 10.02, 0.66], [8.55, 9.85, 6.33], [9.28, 7.31, 5.44], [6.05, 1.8, 6.84], [4.57, 10.44, 11.29], [0.39, 8.93, 9.51], [0.33, 4.63, 5.16], [5.17, 2.95, 3.89], [6.27, 8.14, 11.08], [3.17, 8.32, 1.17], [7.27, 4.5, 10.64], [5.74, 10.38, 8.73], [11.38, 2.94, 2.3], [7.25, 6.18, 4.36], [3.13, 2.16, 8.06], [5.28, 5.25, 1.7], [0.75, 1.69, 5.0], [8.09, 2.02, 9.16], [6.31, 7.94, 7.12], [0.38, 10.86, 3.66], [2.32, 1.24, 10.72], [1.55, 5.92, 7.97], [8.78, 9.81, 3.24], [6.76, 0.37, 10.93], [7.28, 5.74, 8.33], [9.95, 2.14, 6.8], [3.61, 7.67, 8.52], [8.51, 9.93, 9.49], [2.55, 1.28, 2.74], [4.25, 6.87, 5.93], [3.98, 5.2, 8.86], [7.27, 2.55, 0.93], [2.7, 10.38, 8.7], [1.98, 10.98, 6.32], [11.07, 10.72, 7.04], [10.77, 0.38, 9.26], [3.04, 10.2, 3.48], [0.4, 3.42, 11.51]], "Si": [[2.78, 6.32, 8.92], [8.17, 9.03, 1.96], [8.21, 5.35, 9.64], [11.48, 4.12, 1.17], [8.81, 5.91, 4.74]]}}, "density": {"method": "The volume that VASP's r²SCAN+rVV10 gave after the learned potential's quench.", "known_error": "It was 4% from the measured density (root mean square) in 45 oxide glasses and dense films.", "g_per_cm3": 6.27}, "thermal_conductivity": {"method": "Calculated by the harmonic theory of Allen and Feldman, in r²SCAN+rVV10 without spin, by our plane-wave PAW DFT code. That relaxed the cell's atoms again at its volume, to 0.003 eV/Å, and found its force constants by perturbation theory, at 500 eV and Γ. They were interpolated to 4×4×4 wavevectors, with the long-ranged forces of the Born charges. A mode's diffusivity sums its couplings to the others by the heat flux, and we gave that sum's delta function a Gaussian's standard deviation of 0.88 meV, which is four spacings of the lower half of the modes. The modes have Bose–Einstein statistics, and the structure is frozen at every temperature. Anharmonicity, the long free paths of sound waves, any electrons' heat and a film's interfaces are left out.", "known_error": "It usually reads low, and it failed its check on films. For about 55 bulk oxide glasses at room temperature, it gave a median 0.8 of the measured value, and 0.65 to 1.1 for eight in ten. About a quarter of those were measured as diffusivities, which we multiplied by our own heat capacities. For 19 oxide and nitride films the median was 0.8 too, but that range was 0.5 to 1.6, and it predicted the changes between one laboratory's films no better than assuming none. In–Zn and In–Ga–Zn oxides read 0.45 to 0.75, and no oxide of Hf or Zr could be checked. Other temperatures are nearly unchecked, and the cold values can be much lower still, as Si₃N₄'s was at 100 K.", "cautions": ["Some of these results are doubtful; see the notes after them."], "at_300_k_w_per_m_k": 0.664, "along_x_y_and_z_at_300_k_w_per_m_k": [0.647, 0.666, 0.678], "by_temperature_w_per_m_k": {"100 K": 0.388, "150 K": 0.504, "200 K": 0.58, "250 K": 0.63, "300 K": 0.664, "400 K": 0.704, "500 K": 0.725, "600 K": 0.738}, "notes_on_the_results": {"cautions": ["In this cell, some interpolated modes away from Γ are imaginary, and are left out."]}}, "dielectric_response": {"method": "Perturbation theory in r²SCAN+rVV10 by our DFT code, on a shifted 2×2×2 mesh, with the ions' part from the harmonic modes at Γ. One soft mode can dominate that part in a cell.", "known_error": "These weren't themselves checked against measurements. In 356 oxide cells both constants were a median 2% above those of a method in VASP, whose static constant erred by about 25% against measured oxides. That one was 1.6 to 1.8 times too high for five of nine films with much La or Zr, and only 0.4 to 0.6 of the four highest measured constants, those of Nb₂O₅, SrTa₂O₆, LaLuO₃ and a bismuth borate.", "electronic_dielectric_constant": 3.95, "static_dielectric_constant": 21.4, "mean_born_charges_e": {"Hf": 4.67, "La": 4.06, "O": -2.44, "Si": 3.16}}, "notes_on_the_results": {"remarks": ["1 of the 6 melts showed Bragg peaks at first, and ended amorphous only when cooled again, faster."]}, "run_times": ["r²SCAN+rVV10 relaxation, perturbation theory with a field and Allen–Feldman sums in our DFT code (101 atoms): 893 s on 16 vCPUs (AMD EPYC)."]}